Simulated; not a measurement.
{"series": "on hydroxylated α-Al₂O₃(0001), with 15.3 bridging OH per nm²: first SiH₂L₂ binds at O–H and loses L as HL; and in this step the grafted group loses L as HL to another O–H", "what_changes": "the ligand L", "about": "These values are gathered from the members' own records, and the series may have further members that aren't given here. A pair of members is compared in the methods that have both. The methods disagree on it if two put it in opposite orders, each by more than any stated margin, and it's otherwise too close to tell if one is within that margin. Signs are counted likewise. A percentage is null where the mean size is within the margin. Agreement between methods doesn't show that they're right.", "quantities": [{"quantity": "the barrier from the lowest earlier minimum on the surface to the saddle, in eV", "methods_and_checks": ["Plane-wave PAW DFT on slabs in the DFT code, with no zero-point terms. A learned potential proposed the structures, r²SCAN+rVV10 converged them, and any other method is a single point on those. This sort of step missed our check against measurements. Against 4 measured apparent activation energies, of silanes with silica's OH and of water with Al–CH₃, with zero-point terms added, r²SCAN+rVV10 was off by 0.27 eV on average (31% of their mean size), and too low in 2. On the same structures the error was 0.26 eV (30%) in HSE06-D3(BJ), 0.28 eV (33%) in rev-vdW-DF2, 0.48 eV (56%) in RPBE. Of 5 differences over 0.3 eV between those cases, r²SCAN+rVV10 had the right sign in 3, and was off by 0.45 eV (55%) on average. One reference was measured in supercritical CO₂, and one is our slope through two measured rates. No barrier of a metal precursor, or on a nitride, was checked. As a rough test of energies, one molecule's ligand exchanges in r²SCAN+rVV10 released this share of a whole cycle's measured heat, which includes the film's condensation: 72% for Al₂O₃. RPBE has no dispersion term, so can put a state that dispersion binds, as it does a large adsorbed molecule, far too high. The methods' agreement is therefore also counted without it."], "members": [{"member": "Cl", "r²SCAN+rVV10": 0.52, "HSE06-D3(BJ)": 0.47, "rev-vdW-DF2": 0.5, "RPBE": 0.62, "ωB97M-V": 0.57}, {"member": "I", "note": "Only a part of the step has a saddle."}, {"member": "NEt₂", "note": "Its own record lists a doubt.", "r²SCAN+rVV10": 0.81, "HSE06-D3(BJ)": 0.81, "rev-vdW-DF2": 0.76, "RPBE": 1.02, "ωB97M-V": 0.92}, {"member": "NHtBu", "note": "Its own record lists a doubt.", "r²SCAN+rVV10": 0.87, "HSE06-D3(BJ)": 0.85, "rev-vdW-DF2": 0.79, "RPBE": 1.03, "ωB97M-V": 0.99}], "agreement": {"margin": 0.03, "all methods but RPBE": {"on_each_member's_sign": {"agree": 3, "disagree": 0}, "on_each_pair's_order": {"agree": 2, "disagree": 0, "too_close_to_tell": 1}}, "all methods": {"on_each_member's_sign": {"agree": 3, "disagree": 0}, "on_each_pair's_order": {"agree": 2, "disagree": 0, "too_close_to_tell": 1}}, "HSE06-D3(BJ) against r²SCAN+rVV10": {"on_each_member's_sign": {"agree": 3, "disagree": 0}, "on_each_pair's_order": {"agree": 3, "disagree": 0}, "mean_difference": -0.0233, "mean_absolute_difference_as_percent_of_the_mean_size": 3.2, "mean_absolute_difference_in_changes_between_members_as_percent_of_their_mean_size": 14.3}, "rev-vdW-DF2 against r²SCAN+rVV10": {"on_each_member's_sign": {"agree": 3, "disagree": 0}, "on_each_pair's_order": {"agree": 2, "disagree": 0, "too_close_to_tell": 1}, "mean_difference": -0.05, "mean_absolute_difference_as_percent_of_the_mean_size": 6.8, "mean_absolute_difference_in_changes_between_members_as_percent_of_their_mean_size": 17.1}, "ωB97M-V against r²SCAN+rVV10": {"on_each_member's_sign": {"agree": 3, "disagree": 0}, "on_each_pair's_order": {"agree": 3, "disagree": 0}, "mean_difference": 0.0933, "mean_absolute_difference_as_percent_of_the_mean_size": 12.7, "mean_absolute_difference_in_changes_between_members_as_percent_of_their_mean_size": 20.0}, "RPBE against r²SCAN+rVV10": {"on_each_member's_sign": {"agree": 3, "disagree": 0}, "on_each_pair's_order": {"agree": 2, "disagree": 0, "too_close_to_tell": 1}, "mean_difference": 0.157, "mean_absolute_difference_as_percent_of_the_mean_size": 21.4, "mean_absolute_difference_in_changes_between_members_as_percent_of_their_mean_size": 31.4}}}, {"quantity": "the largest rise on the whole way from the reactants to the products, any desorption included, in eV", "methods_and_checks": ["Plane-wave PAW DFT on slabs in the DFT code, with no zero-point terms. A learned potential proposed the structures, r²SCAN+rVV10 converged them, and any other method is a single point on those. This sort of step missed our check against measurements. Against 4 measured apparent activation energies, of silanes with silica's OH and of water with Al–CH₃, with zero-point terms added, r²SCAN+rVV10 was off by 0.27 eV on average (31% of their mean size), and too low in 2. On the same structures the error was 0.26 eV (30%) in HSE06-D3(BJ), 0.28 eV (33%) in rev-vdW-DF2, 0.48 eV (56%) in RPBE. Of 5 differences over 0.3 eV between those cases, r²SCAN+rVV10 had the right sign in 3, and was off by 0.45 eV (55%) on average. One reference was measured in supercritical CO₂, and one is our slope through two measured rates. No barrier of a metal precursor, or on a nitride, was checked. As a rough test of energies, one molecule's ligand exchanges in r²SCAN+rVV10 released this share of a whole cycle's measured heat, which includes the film's condensation: 72% for Al₂O₃. RPBE has no dispersion term, so can put a state that dispersion binds, as it does a large adsorbed molecule, far too high. The methods' agreement is therefore also counted without it."], "members": [{"member": "Cl", "r²SCAN+rVV10": 0.82, "HSE06-D3(BJ)": 0.8, "rev-vdW-DF2": 0.73, "RPBE": 0.62, "ωB97M-V": 0.77}, {"member": "I", "note": "Its own record lists a doubt.", "r²SCAN+rVV10": 1.02, "HSE06-D3(BJ)": 1.15, "rev-vdW-DF2": 0.91, "ωB97M-V": 0.95}, {"member": "NEt₂", "note": "Its own record lists a doubt.", "r²SCAN+rVV10": 0.81, "HSE06-D3(BJ)": 0.81, "rev-vdW-DF2": 0.76, "RPBE": 1.02, "ωB97M-V": 0.92}, {"member": "NHtBu", "note": "Its own record lists a doubt.", "r²SCAN+rVV10": 0.87, "HSE06-D3(BJ)": 0.85, "rev-vdW-DF2": 0.79, "RPBE": 1.03, "ωB97M-V": 0.99}], "agreement": {"margin": 0.03, "all methods but RPBE": {"on_each_member's_sign": {"agree": 4, "disagree": 0}, "on_each_pair's_order": {"agree": 2, "disagree": 1, "too_close_to_tell": 3}}, "all methods": {"on_each_member's_sign": {"agree": 4, "disagree": 0}, "on_each_pair's_order": {"agree": 2, "disagree": 1, "too_close_to_tell": 3}}, "HSE06-D3(BJ) against r²SCAN+rVV10": {"on_each_member's_sign": {"agree": 4, "disagree": 0}, "on_each_pair's_order": {"agree": 5, "disagree": 0, "too_close_to_tell": 1}, "mean_difference": 0.0225, "mean_absolute_difference_as_percent_of_the_mean_size": 4.8, "mean_absolute_difference_in_changes_between_members_as_percent_of_their_mean_size": 69.1}, "rev-vdW-DF2 against r²SCAN+rVV10": {"on_each_member's_sign": {"agree": 4, "disagree": 0}, "on_each_pair's_order": {"agree": 4, "disagree": 0, "too_close_to_tell": 2}, "mean_difference": -0.0825, "mean_absolute_difference_as_percent_of_the_mean_size": 9.4, "mean_absolute_difference_in_changes_between_members_as_percent_of_their_mean_size": 27.9}, "ωB97M-V against r²SCAN+rVV10": {"on_each_member's_sign": {"agree": 4, "disagree": 0}, "on_each_pair's_order": {"agree": 3, "disagree": 1, "too_close_to_tell": 2}, "mean_difference": 0.0275, "mean_absolute_difference_as_percent_of_the_mean_size": 9.9, "mean_absolute_difference_in_changes_between_members_as_percent_of_their_mean_size": 107.4}, "RPBE against r²SCAN+rVV10": {"on_each_member's_sign": {"agree": 3, "disagree": 0}, "on_each_pair's_order": {"agree": 1, "disagree": 0, "too_close_to_tell": 2}, "mean_difference": 0.0567, "mean_absolute_difference_as_percent_of_the_mean_size": 22.8, "mean_absolute_difference_in_changes_between_members_as_percent_of_their_mean_size": 683.3}}}, {"quantity": "the reaction energy, in eV", "methods_and_checks": ["Plane-wave PAW DFT on slabs in the DFT code, with no zero-point terms. A learned potential proposed the structures, r²SCAN+rVV10 converged them, and any other method is a single point on those. This sort of step missed our check against measurements. Against 4 measured apparent activation energies, of silanes with silica's OH and of water with Al–CH₃, with zero-point terms added, r²SCAN+rVV10 was off by 0.27 eV on average (31% of their mean size), and too low in 2. On the same structures the error was 0.26 eV (30%) in HSE06-D3(BJ), 0.28 eV (33%) in rev-vdW-DF2, 0.48 eV (56%) in RPBE. Of 5 differences over 0.3 eV between those cases, r²SCAN+rVV10 had the right sign in 3, and was off by 0.45 eV (55%) on average. One reference was measured in supercritical CO₂, and one is our slope through two measured rates. No barrier of a metal precursor, or on a nitride, was checked. As a rough test of energies, one molecule's ligand exchanges in r²SCAN+rVV10 released this share of a whole cycle's measured heat, which includes the film's condensation: 72% for Al₂O₃. RPBE has no dispersion term, so can put a state that dispersion binds, as it does a large adsorbed molecule, far too high. The methods' agreement is therefore also counted without it."], "members": [{"member": "Cl", "r²SCAN+rVV10": 0.76, "HSE06-D3(BJ)": 0.76, "rev-vdW-DF2": 0.69, "RPBE": 0.41, "ωB97M-V": 0.71}, {"member": "I", "note": "Its own record lists a doubt.", "r²SCAN+rVV10": 0.62, "HSE06-D3(BJ)": 0.75, "rev-vdW-DF2": 0.53, "RPBE": 0.17, "ωB97M-V": 0.56}, {"member": "NEt₂", "note": "Its own record lists a doubt.", "r²SCAN+rVV10": 0.46, "HSE06-D3(BJ)": 0.47, "rev-vdW-DF2": 0.43, "RPBE": -0.49, "ωB97M-V": 0.48}, {"member": "NHtBu", "note": "Its own record lists a doubt.", "r²SCAN+rVV10": 0.46, "HSE06-D3(BJ)": 0.48, "rev-vdW-DF2": 0.41, "RPBE": -0.34, "ωB97M-V": 0.46}], "agreement": {"margin": 0.03, "all methods but RPBE": {"on_each_member's_sign": {"agree": 4, "disagree": 0}, "on_each_pair's_order": {"agree": 4, "disagree": 0, "too_close_to_tell": 2}}, "all methods": {"on_each_member's_sign": {"agree": 2, "disagree": 2}, "on_each_pair's_order": {"agree": 4, "disagree": 0, "too_close_to_tell": 2}}, "HSE06-D3(BJ) against r²SCAN+rVV10": {"on_each_member's_sign": {"agree": 4, "disagree": 0}, "on_each_pair's_order": {"agree": 4, "disagree": 0, "too_close_to_tell": 2}, "mean_difference": 0.04, "mean_absolute_difference_as_percent_of_the_mean_size": 7.0, "mean_absolute_difference_in_changes_between_members_as_percent_of_their_mean_size": 37.7}, "rev-vdW-DF2 against r²SCAN+rVV10": {"on_each_member's_sign": {"agree": 4, "disagree": 0}, "on_each_pair's_order": {"agree": 5, "disagree": 0, "too_close_to_tell": 1}, "mean_difference": -0.06, "mean_absolute_difference_as_percent_of_the_mean_size": 10.4, "mean_absolute_difference_in_changes_between_members_as_percent_of_their_mean_size": 18.9}, "ωB97M-V against r²SCAN+rVV10": {"on_each_member's_sign": {"agree": 4, "disagree": 0}, "on_each_pair's_order": {"agree": 5, "disagree": 0, "too_close_to_tell": 1}, "mean_difference": -0.0225, "mean_absolute_difference_as_percent_of_the_mean_size": 5.7, "mean_absolute_difference_in_changes_between_members_as_percent_of_their_mean_size": 27.4}, "RPBE against r²SCAN+rVV10": {"on_each_member's_sign": {"agree": 2, "disagree": 2}, "on_each_pair's_order": {"agree": 5, "disagree": 0, "too_close_to_tell": 1}, "mean_difference": -0.637, "mean_absolute_difference_as_percent_of_the_mean_size": 110.9, "mean_absolute_difference_in_changes_between_members_as_percent_of_their_mean_size": 202.8}}}]}